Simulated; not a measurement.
{"formula": "C6H4N10S2Zn", "space_group": "C2/c", "property": "Seebeck coefficient against doping and temperature", "of": {"carriers": "electrons"}, "method": {"name": "Boltzmann equation at a constant relaxation time, on HSE06's bands with spin–orbit coupling, as our own script fitted them to its levels and r²SCAN's", "program": "The DFT code and BoltzTraP2 26.3.1", "known_error": "In our only tests with gaps over 1 eV in r²SCAN, on three oxides and TiCoSb, whose gaps reach 2.2 eV, it fell short of all 14 measured coefficients, typically by a third. Our checks add no k-points between the lines that a note describes, so a value can occasionally be off by several times what they show, above all where many bands cross near an edge, as in a supercell."}, "notes": ["Each mass is that of one parabolic band with as many electrons and the same conductivity or Seebeck coefficient.", "The values without an axis are for grains of all orientations side by side. In so low a symmetry the axes are the conductivity's principal ones, which are found anew at each doping and temperature.", "While one sign of carrier conducts, the coefficient depends on how the relaxation time changes with energy, and not on its length. The second set of values has scattering in proportion to the density of states, which in doped crystals missed measurements by more, nearly always falling short, and sometimes had the wrong sign.", "The highest power factor is sought among the dopings of 10¹⁷ to 10²¹ per cm³ that give the coefficient the carriers' own sign, and leave the Fermi level within 0.5 eV of the gap.", "Doping only moves the Fermi level in the static crystal's bands, which is crude at 10²¹ per cm³. Phonon drag and polarons are left out, and whether the crystal can be so doped or so heated isn't calculated.", "The remaining notes are on the crystal's structure and ground state.", "The gap in r²SCAN+rVV10 is typically 20 to 30% too narrow, by our tests."], "values": {"net_doping_per_cm3": [1e+18, 1e+19, 1e+20, 1e+21], "seebeck_coefficient_microvolt_per_K": {"300 K": [-608, -411, -219, -67], "600 K": [-688, -490, -293, -102], "900 K": [-719, -520, -322, -120]}, "seebeck_coefficient_with_scattering_by_density_of_states_microvolt_per_K": {"300 K": [-550, -352, -160, -13], "600 K": [-635, -436, -240, -53], "900 K": [-677, -479, -281, -82]}, "seebeck_coefficient_by_axis_microvolt_per_K": {"best conducting": {"300 K": [-602, -404, -214, -84], "600 K": [-684, -486, null, -118], "900 K": [-732, -534, -335, -132]}, "second": {"300 K": [-627, -429, -239, -64], "600 K": [-707, -509, null, -96], "900 K": [-714, -515, -316, -113]}, "third": {"300 K": [-594, -396, -201, null], "600 K": [null, null, null, null], "900 K": [null, null, null, null]}}, "conductivity_over_relaxation_time_1e18_per_ohm_m_s": {"300 K": [0.0083, 0.083, 0.78, 5.0], "600 K": [0.0051, 0.051, 0.49, 3.6], "900 K": [0.0034, 0.034, 0.33, 2.6]}, "conductivity_over_relaxation_time_by_axis_1e18_per_ohm_m_s": {"best conducting": {"300 K": [0.01, 0.1, 0.96, 6.4], "600 K": [0.0061, 0.06, 0.58, 4.7], "900 K": [0.0043, 0.043, 0.42, 3.5]}, "second": {"300 K": [0.0084, 0.083, 0.81, 6.0], "600 K": [0.006, 0.06, 0.58, 4.1], "900 K": [0.004, 0.039, 0.38, 2.9]}, "third": {"300 K": [0.0063, 0.063, 0.58, null], "600 K": [null, null, null, null], "900 K": [null, null, null, null]}}, "fermi_level_above_the_conduction_band_bottom_eV": {"300 K": [-0.12, -0.06, 0.0, 0.1], "600 K": [-0.31, -0.19, -0.07, 0.07], "900 K": [-0.52, -0.35, -0.17, 0.04]}, "conductivity_mass_in_electron_masses": {"300 K": [3.4, 3.4, 3.6, 5.6], "600 K": [5.5, 5.5, 5.8, 7.9], "900 K": [8.3, 8.3, 8.5, 11]}, "seebeck_mass_in_electron_masses": {"300 K": [2.4, 2.4, 2.4, 2.3], "600 K": [2.3, 2.3, 2.2, 1.8], "900 K": [1.9, 1.9, 1.9, 1.5]}, "highest_power_factor_over_relaxation_time_1e10_W_per_m_K2_s": {"300 K": 4.1, "600 K": 5.5, "900 K": 4.9}, "doping_at_that_power_factor_per_cm3": {"300 K": 2e+20, "600 K": 3e+20, "900 K": 4e+20}, "seebeck_coefficient_at_that_power_factor_microvolt_per_K": {"300 K": -164, "600 K": -190, "900 K": -199}, "gap_of_these_bands_eV": 2.39}, "structure": {"cell": {"a": 11.827, "b": 5.728, "c": 17.767, "beta": 106.96}, "sites": [["Zn", "4e", 0, 0.2337, 0.25], ["C", "8f", 0.0428, 0.0763, 0.6201], ["C", "8f", 0.1518, 0.5098, 0.8852], ["C", "8f", 0.2268, 0.2239, 0.8329], ["N", "8f", 0.0213, 0.0634, 0.1627], ["N", "8f", 0.126, 0.4579, 0.3094], ["N", "8f", 0.1735, 0.3625, 0.7758], ["N", "8f", 0.2158, 0.3089, 0.9027], ["N", "8f", 0.2403, 0.3061, 0.0274], ["H", "8f", 0.1265, 0.3807, 0.4269], ["H", "8f", 0.2255, 0.4346, 0.1711], ["S", "8f", 0.0701, 0.2688, 0.5619]], "relaxed_in": "r²SCAN+rVV10", "starting_structure": "a measured one from the Crystallography Open Database"}, "ground_state": {"method": "r²SCAN+rVV10", "program": "dft", "energy_above_hull_meV_per_atom": 388, "magnetic_order": "none"}, "notes_on_the_results": {"notes": ["The bands are r²SCAN's, corrected by a fit to HSE06's own levels at 31 k-points. Near the edges the fit misses a point that is left out of it by about 2 meV, on average.", "The bands have a gap of 2.39 eV, against a gap of 1.51 eV in r²SCAN with spin–orbit coupling.", "The sums count the calculated bands' states within 1.2 eV of the band edges, with BoltzTraP2's limit on the Fermi function's argument (fd._FD_XMAX) set to 60. For the second set, our script finds the mean squared velocity at each energy in bins of 0.005 meV, on up to eight randomly shifted k-meshes.", "BoltzTraP2 interpolated the bands from 223 k-points that symmetry leaves distinct, and misses further points near the edges by about 2 meV. The crystal's lattice planes lie up to 17.0 Å apart, so each k-point near a band edge was put on a line of 16 across the zone, at right angles to those planes. As a check, the sums were repeated with lines of half as many, and with a Fourier series that is smoother from one line to the next, each time with other random shifts. That changes the given tables of Seebeck coefficients and conductivities by 5% or less, with a coefficient's size taken as at least 86 μV/K and at most 500. Any that it changes by over 5%, or doesn't give, is null, as is an axis's coefficient wherever its conductivity is. So is any mass or power factor that rests on one, or itself changes by over 10%, or whose best doping isn't settled."]}, "run_times": {"this_property": ["r²SCAN single point (46 atoms, 15 k-points): 19 s on 4 vCPUs (AMD EPYC).", "r²SCAN single point (46 atoms, 80 k-points): 17 s on 16 vCPUs (AMD EPYC).", "r²SCAN single point with band energies, 3 runs (46 atoms, 15 k-points): from 12 s (bands at 26 k-points) to 18 s (bands at 58 k-points) on 16 vCPUs (AMD EPYC), summing to 47 s.", "r²SCAN+SOC single point with band energies, 4 runs (46 atoms, 15 k-points): from 23 s (bands at 4 k-points) to 81 s (bands at 40 k-points) on 16 vCPUs (Intel Xeon), summing to 2.9 min.", "Gaussian-process model of a hybrid's correction to the bands, 3 runs: 1 to 2 s each on 4 vCPUs (AMD EPYC), summing to 4 s.", "HSE06+SOC single point with band energies, 5 runs (46 atoms, 9 k-points, light settings): from 67 s (bands at 5 k-points) to 2.1 min (bands at 6 k-points) on 32 vCPUs, summing to 8.4 min.", "r²SCAN+SOC single point with band energies, 3 runs (46 atoms, 15 k-points, bands at 64 k-points): 49 s to 3.5 min each on 16 vCPUs (Intel Xeon), summing to 7.2 min.", "BoltzTraP2, band interpolation and Boltzmann transport, 3 runs (46 atoms, 10 bands): from 7 s (115 irreducible k-points) to 22 s (223 irreducible k-points) on 4 vCPUs (AMD EPYC), summing to 45 s.", "Together these used 7.5 vCPU-hours."]}}